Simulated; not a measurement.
{"property": "migration barrier of a dopant or an impurity", "host": "SiGe", "host_structure": "ordered zinc-blende", "guest": "K", "defect": "interstitial K", "charge": 1, "unpaired_electrons": 0, "choice_of_charge": "Only this charge was tried. It needn't be the stable one at a given Fermi level.", "definition": "The highest point of the lowest path that was found on which the guest can travel without end in at least one direction, counted from the defect's lowest form (a form is a relaxed local minimum), at a fixed charge and spin. As for diffusion in equilibrium, the path needn't pass through that form, though a guest that starts there has to get out of it first. The guest may take a host atom's site while that atom stays beside it (within 3.3 Å for the lowest form, unless the path has a lower one, and about 4.7 Å on the way, or 0.3 Å more in the larger cell). It leaves out the energy to form the defect, and any trapping at others.", "method": "Plane-wave PAW DFT in our DFT code, on the host's r²SCAN lattice, with the supercell fixed and all atoms free. Forms were relaxed from many starts and joined by climbing-image elastic bands, in r²SCAN at 420 eV, in 64 sites with 2×2×2 k-points. The search then went on from its low forms and hops in 216 sites with one mean-value k-point. In all it took 78 relaxations and 57 bands in r²SCAN. r²SCAN's barrier is from single points on the deciding structures, at 520 eV with 2×2×2 k-points. HSE06's adds to each of those the change from r²SCAN to HSE06 in the 64-site cell, where both relaxed the forms and the bands. HSE06 had no search of its own. The barrier has no spin polarisation. Single points at 420 eV, with the searches' k-points, then tested the lowest form and the highest saddle against r²SCAN's triplet and, if that lay under 2.5 eV above, against a start with opposite spins. Warnings about magnetism can come from those. A charged cell has a uniform background, and no correction, which would nearly cancel in a barrier. There is no zero-point, thermal, spin–orbit or added dispersion term.", "known_errors": "Against measured barriers of interstitials, r²SCAN missed 13 in covalent semiconductors, mostly silicon, by 0.11 eV on average (at worst 0.75 too low); 5 of H, Li and He in TiO₂, SnO₂ and In₂O₃ by 0.42 eV on average (at worst 1.15 too low); and 10 loosely measured ones, most in nitrides, by 0.43 eV on average (at worst 1.15 too low). HSE06 did about as well. None was of a halogen or in HfO₂, ZrO₂ or Al₂O₃, and a measured barrier can include trapping or be along a harder direction. The search can miss a lower form or path. A second one, with other random starts and twice the effort, moved 3 of 97 barriers by over 0.1 eV. VASP, on the same structures, came within 0.02 eV of 18 r²SCAN barriers of closed-shell defects in hosts with a gap, on average, and 0.11 at worst.", "migration_barrier_eV": {"r2SCAN": 1.46, "HSE06": 1.52}, "r2SCAN_barrier_is_for_travel": "in all three dimensions", "directions": {"about": "These are r²SCAN's as relaxed, and those by extent count from form A. Directions and planes are in the conventional cell, and stand for their equivalents, which together may span more dimensions than one path does. All but the lowest had a lighter search, and so are upper bounds.", "r2SCAN_barriers_by_extent_of_travel_eV": {"in all three dimensions": 1.45}}, "path": {"about": "Structures and energies here are r²SCAN's as relaxed, before the final single points, and energies count from form A. A letter stands for all of a form's copies by symmetry, and a hop may be taken either way. Up to five of the lowest forms are listed, with those on the path. Other atoms than those named may lie well off their sites.", "forms": {"A": {"r2SCAN_energy_eV": 0.0, "is": "K between the sites. Nearest to the guest are 4 Si at 2.63 Å and 6 Ge at 2.89 Å."}, "B": {"r2SCAN_energy_eV": 0.04, "is": "K between the sites. Nearest to the guest are 4 Ge at 2.64 Å and 6 Si at 2.89 Å."}, "C": {"r2SCAN_energy_eV": 1.14, "is": "K between the sites, with a displaced Si atom 2.8 Å from it. Nearest to the guest are 2 Ge at 2.66 to 2.85 Å, 1 Si at 2.81 Å, 2 Si at 3.14 to 3.17 Å and 2 Ge at 3.30 to 3.33 Å."}}, "hops": [{"hop": 1, "between": ["B", "A"], "largest_moves": "K by 2.4 Å", "r2SCAN_energies_along_it_eV": [0.04, 0.59, 1.45, 0.98, 0.22, 0.0], "is_the_highest": true}], "a_sequence_of_hops_that_repeats": [1, 1], "at_the_highest_saddle": "Nearest to the guest are 3 Si at 2.61 Å and 3 Ge at 2.62 Å."}, "r2SCAN_as_relaxed_by_sites_in_the_supercell_eV": {"64": 1.53, "216": 1.45, "64, for the larger cell's form and saddle": 1.53}, "structures": {"about": "The cells are the host's r²SCAN ones. The atoms are those within 4.5 Å of the guest, in Å from it, as r²SCAN relaxed them. The saddle needn't lie beside the lowest form.", "space_group": "F-43m (216)", "conventional_cell_ang": [[5.545, 0.0, 0.0], [0.0, 5.545, 0.0], [0.0, 0.0, 5.545]], "supercell_ang": [[0.0, 0.0, 16.635], [16.635, 0.0, 0.0], [0.0, 16.635, 0.0]], "lowest_form": ["K 0.00 0.00 0.00", "Si -1.52 1.52 -1.52", "Si 1.52 1.52 1.52", "Si 1.52 -1.52 -1.52", "Si -1.52 -1.52 1.52", "Ge 0.00 0.00 2.89", "Ge 0.00 -2.89 0.00", "Ge -2.89 0.00 0.00", "Ge 0.00 0.00 -2.89", "Ge 2.89 0.00 0.00", "Ge 0.00 2.89 0.00"], "highest_saddle": ["K 0.00 0.00 0.00", "Si 0.82 0.82 2.34", "Si -2.34 0.82 -0.82", "Si 0.82 -2.34 -0.82", "Ge 2.33 -0.84 0.84", "Ge -0.84 2.33 0.84", "Ge -0.84 -0.84 -2.33", "Ge 2.01 2.01 -2.01", "Si -2.04 -2.04 2.04", "Si 0.65 3.49 -0.65", "Si 0.65 0.65 -3.49", "Si 3.49 0.65 -0.65", "Ge -3.50 -0.67 0.67", "Ge -0.67 -0.67 3.50", "Ge -0.67 -3.50 0.67"]}, "warnings_in_any_run_including_those_set_aside": {"cutoff_below_recommended": "The cutoff of 420 eV is below the recommended 500 eV.", "neb_end_point": "The last end point has a residual force of 0.163 eV/Å, so the barrier from this end point is underestimated.", "lost_moment": "An atom or the cell lost its initial magnetic moment.", "barrier_in_doubt": "The path is highest at an end point, so it has no barrier, to the accuracy of force_tolerance.", "excitonic_instability": "This calculation may have missed a lower-energy state that has a band gap or unpaired electrons."}, "run_times": ["a first look at one charge, with several r²SCAN relaxations side by side, in our DFT code (65 atoms): 332 s on 16 vCPUs (AMD EPYC).", "a stretch of the search, which is many r²SCAN relaxations and elastic bands, in our DFT code, 6 runs (65 to 217 atoms): 514 to 6,396 s each on 16 vCPUs (AMD EPYC).", "r²SCAN single point, in our DFT code, 2 runs (65 atoms): 41 to 54 s each on 16 vCPUs (AMD EPYC).", "r²SCAN single point, at the higher cutoff and on the finer mesh, in our DFT code, 5 runs (217 atoms): 362 to 480 s each on 16 vCPUs (AMD EPYC).", "relaxations in r²SCAN and then in HSE06, in our DFT code, 2 runs (65 atoms): 170 to 182 s each on 16 vCPUs (AMD EPYC).", "elastic bands in r²SCAN and then in HSE06, with their ends' relaxations, in our DFT code, 3 runs (65 atoms): 875 to 1,758 s each on 16 vCPUs (AMD EPYC).", "HSE06 single point, in our DFT code (65 atoms): 141 s on 16 vCPUs (AMD EPYC).", "r²SCAN single points that test a closed shell against spin-polarised states, in our DFT code (217 atoms): 772 s on 16 vCPUs (AMD EPYC).", "r²SCAN and HSE06 single points that test a closed shell against spin-polarised states, in our DFT code, 2 runs (65 atoms): 834 to 946 s each on 16 vCPUs (AMD EPYC)."]}